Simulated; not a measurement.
{"formula": "Mg8CoGa2", "space_group": "C2/m", "property": "plasma frequency and Fermi velocity", "method": {"name": "r²SCAN", "program": "The DFT code and BoltzTraP2 26.3.1", "known_error": "In our tests on 28 metals, its plasma frequencies missed the measured ones by 13% in the median and were mostly too high, most of all in the magnets Fe and FeSn, at 1.7 and 2.6 times the measured."}, "notes": ["BoltzTraP2 interpolated the bands from 15601 irreducible k-points. The sums over the Fermi surface are at 300 K, without spin–orbit coupling, averaged over magnetic domains. The plasma frequency is Drude's, unscreened. All electrons are taken to have one mean free path λ, which isn't calculated. Correlations that make electrons heavier are left out.", "These are the figures of the magnetic order that is given, and can change much with that order.", "The remaining notes are on the crystal's structure and ground state.", "r²SCAN puts the magnetic metals Cr, Fe and Co too low in energy beside many of their compounds, so one that has been made can seem unstable, most of all where that element is among its competing phases.", "r²SCAN can give a metal moments that are too large, or that the real one lacks, and can choose the wrong order."], "structure": {"cell": {"a": 15.43, "b": 4.562, "c": 6.702, "beta": 113.48}, "sites": [["Mg", "4i", 0.0991, 0, 0.4338], ["Mg", "4i", 0.1609, 0, 0.9293], ["Mg", "4i", 0.3145, 0, 0.7389], ["Mg", "4i", 0.4783, 0, 0.209], ["Co", "2a", 0, 0, 0], ["Ga", "4i", 0.3188, 0, 0.3224]], "relaxed_in": "r²SCAN", "starting_structure": "a calculated one from the Alexandria database"}, "values": {"plasma_frequency_eV": 3.79, "rms_fermi_velocity_1e5_m_per_s": 5.51, "resistivity_times_mean_free_path_1e-16_ohm_m2": 20.7, "lowest_plasma_frequency_eV": 3.42, "highest_plasma_frequency_eV": 4.12, "resistivity_times_mean_free_path_along_best_axis_1e-16_ohm_m2": 18.3, "resistivity_times_mean_free_path_along_worst_axis_1e-16_ohm_m2": 24.7}, "ground_state": {"method": "r²SCAN", "program": "dft", "energy_above_hull_meV_per_atom": 83, "magnetic_order": "antiferromagnetic"}, "notes_on_the_results": {"notes": ["The plasma frequency is 4.12 eV along a, 3.80 normal to the ab plane and 3.42 along b, with a root mean square of 3.79. On their own k-mesh, these sums have 0.36 states per eV and atom at the Fermi level.", "The resistivity times λ is 18.3 × 10⁻¹⁶ Ω m² at 18° from a, 20.1 at 18° from the normal to the ab plane and 24.7 along b, with a harmonic mean of 20.7."]}, "run_times": {"this_property": ["r²SCAN single point with band energies, 43 runs (22 atoms, 216 k-points, spin-polarised): from 77 s (bands at 91 k-points) to 3.4 min (bands at 650 k-points) on 16 vCPUs (AMD EPYC), summing to 1.7 h.", "BoltzTraP2, band interpolation and Boltzmann transport, 4 runs (22 atoms): from 3 s (14 bands, 91 irreducible k-points) to 19 s (18 bands, 1,924 irreducible k-points) on 4 vCPUs (AMD EPYC), summing to 35 s.", "BoltzTraP2, band interpolation and Boltzmann transport, 2 runs (22 atoms, 18 bands): 62 s (5,238 irreducible k-points) and 13 min (15,601 irreducible k-points) on 32 vCPUs (Intel Xeon).", "Together these used 35 vCPU-hours."]}}